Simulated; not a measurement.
{"material": "amorphous C₈₅B₁₅ at 3.274 g/cm³", "nominal_atomic_percent": {"B": 15.0, "C": 85.0}, "how_its_cells_were_made": "Learned potentials (NEPs) cooled 6 melts of about 100 atoms (starting temperature 5600 to 6400 K) at 12 to 56 K/ps, at the stated density. Of several coolings of each, the amorphous one of lowest energy was annealed by the learned potential PET-MAD. The amorphous ones were 6 from NEP89. VASP, in r²SCAN+rVV10 without spin, then relaxed each glass's atoms at 0 K. Springs hindered gas molecules from forming while it was hot. The density is an input. So fast a quench leaves far more dangling bonds than a real film has, and the composition may really crystallise or unmix.", "cells": 6, "density": {"method": "It's an input.", "g_per_cm3": 3.27}, "pressure": {"method": "The static pressure at that density, in r²SCAN+rVV10 by our DFT code.", "known_error": "It was within 1.5 GPa of VASP's in 19 films. It depends on the quench, and isn't a prediction of a deposited film's stress.", "caution": "Some of these results are doubtful; see the notes after them.", "gpa": 25.4, "notes_on_the_results": {"caution": ["At this density the quenched network is strongly compressed, so the values below aren't those of a film that is free of stress."]}}, "thermal_conductivity": {"method": "Calculated by the harmonic theory of Allen and Feldman, in r²SCAN+rVV10 without spin, by our plane-wave PAW DFT code. That relaxed each cell's atoms again at its volume, to 0.003 eV/Å, and found its force constants by perturbation theory, at 500 eV and the k-point (¼, ¼, ¼). They were interpolated to 4×4×4 wavevectors, with the long-ranged forces of the Born charges. Those forces are left out in cells 1, 2, 3, 4 and 5, where the filled and empty levels at that k-point, which may be a defect's, lie within 0.5 eV, and the levels there are smeared by 0.05 eV. A mode's diffusivity sums its couplings to the others by the heat flux, and we gave that sum's delta function a Gaussian's standard deviation of 2.9 to 3.2 meV, which is four spacings of the lower half of the modes. The modes have Bose–Einstein statistics, and the structure is frozen at every temperature. Anharmonicity, the long free paths of sound waves, any electrons' heat and a film's interfaces are left out.", "known_error": "It failed its check, and can read far too low. For 17 films of silicon nitride, silicon and carbon at room temperature, it gave a median 0.7 of the measured value, and 0.4 to 1.0 for eight in ten. It told them apart no better than one constant does. Hydrogenated silicon came out at a third of the measured value, and a bulk diamond-like carbon at under a tenth. Three carbon films read 0.8 to 1.5 at room temperature, and 0.4 to 0.9 at 100 K.", "numerical_tests": "In tests on ten networks' cells, more k-points moved the value at 300 K by 1% or less, and the Born charges' forces by up to 3%. Twice the atoms raised silicon's by 11%. VASP's force constants, with our own sum, agreed within about 1% in one cell.", "cautions": ["Some of these results are doubtful; see the notes after them."], "at_300_k_w_per_m_k": 2.37, "its_standard_error_over_the_cells": 0.02, "by_cell_at_300_k_w_per_m_k": {"1": 2.41, "2": 2.33, "3": 2.39, "4": 2.29, "5": 2.33, "6": 2.45}, "thermal_diffusivity_at_300_k_mm2_per_s": 1.08, "by_temperature_w_per_m_k": {"100 K": 0.45, "150 K": 0.924, "200 K": 1.44, "250 K": 1.93, "300 K": 2.37, "400 K": 3.03, "500 K": 3.47, "600 K": 3.77}, "notes_on_the_results": {"cautions": ["In every cell, halving or doubling the Gaussian changes the value at 300 K by 14 to 18%.", "In every cell, halving or doubling the Gaussian changes the value at 100 K by 45 to 53%."]}}, "minimum_thermal_conductivity": {"method": "Cahill and Pohl's formula, for comparison, with the speeds of sound from Voigt's averages of VASP's r²SCAN+rVV10 elastic constants. For those a learned potential proposed how the ions follow a strain.", "known_error": "For 17 films, the value at 300 K was a median 0.75 of the measured one, and 0.55 to 1.5 for eight in ten. It told them apart no better than one constant does.", "longitudinal_and_transverse_speeds_km_per_s": [16.2, 9.91], "at_300_k_w_per_m_k": 1.8, "at_high_temperature_w_per_m_k": 6.1}, "thermodynamics": {"method": "Our harmonic sums over the same r²SCAN+rVV10 modes of our DFT code, at constant volume.", "known_error": "They weren't checked against measurements. They leave out anharmonicity, expansion, the glass transition and the configurational entropy.", "heat_capacity_j_per_g_k": {"100 K": 0.0551, "150 K": 0.163, "200 K": 0.315, "250 K": 0.489, "300 K": 0.667, "400 K": 0.99, "500 K": 1.24, "600 K": 1.43}, "vibrational_entropy_at_300_k_j_per_k_and_mole_of_atoms": 3.77, "zero_point_energy_mev_per_atom": 168.0}, "vibrations": {"method": "Our sums over the same harmonic r²SCAN+rVV10 modes and Allen–Feldman diffusivities of our DFT code, with the cells pooled. A participation ratio is 1 where all atoms share a mode's energy equally.", "known_error": "They weren't checked against measurements. In four cells of various glasses, VASP's wavenumbers agreed within about 5 cm⁻¹ (root mean square). So small a cell describes the lowest band poorly, and overstates a localised mode's participation ratio.", "columns": ["per cent of the modes", "their mean diffusivity in mm²/s", "per cent of the conductivity at 300 K", "their mean participation ratio at Γ", "per cent of the infrared intensity at Γ, by the Born charges of cell 6"], "by_wavenumber_per_cm": {"0 to 100": [0.1, 8.942, 2.1, null, 0.0], "100 to 200": [0.6, 5.176, 9.0, 0.07, 1.9], "200 to 300": [2.1, 2.481, 13.2, 0.27, 6.3], "300 to 400": [4.1, 1.453, 13.8, 0.43, 6.3], "400 to 500": [6.4, 1.125, 14.4, 0.46, 4.8], "500 to 600": [7.9, 1.034, 13.8, 0.52, 4.2], "600 to 700": [8.8, 0.99, 12.0, 0.54, 5.9], "700 to 800": [9.1, 0.902, 9.0, 0.54, 5.6], "800 to 900": [9.1, 0.771, 6.0, 0.53, 8.3], "900 to 1000": [9.5, 0.549, 3.4, 0.46, 12.3], "1000 to 1100": [10.4, 0.357, 1.8, 0.42, 10.3], "1100 to 1200": [10.9, 0.228, 0.9, 0.39, 10.2], "1200 to 1300": [9.3, 0.134, 0.3, 0.29, 7.1], "1300 to 1400": [6.7, 0.068, 0.1, 0.18, 10.2], "1400 to 1500": [3.1, 0.032, 0.0, 0.07, 6.3], "1500 to 1600": [1.5, 0.01, 0.0, 0.04, 0.3], "1600 to 1700": [0.3, 0.0, 0.0, 0.03, 0.0], "1700 to 1800": [0.1, 0.0, 0.0, 0.02, 0.0]}}, "run_times": ["r²SCAN+rVV10 relaxation, perturbation theory and Allen–Feldman sums in our DFT code, 5 runs (97 to 104 atoms): 229 to 276 s each on 16 vCPUs (AMD EPYC).", "r²SCAN+rVV10 relaxation, perturbation theory with a field and Allen–Feldman sums in our DFT code (97 atoms): 244 s on 16 vCPUs (AMD EPYC)."]}